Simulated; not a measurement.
{"formula": "BaPd2Sb2", "space_group": "I4/mmm", "property": "Bader charges", "method": {"name": "r²SCAN+rVV10, with Bader's analysis of the density", "program": "our DFT code", "known_error": "In our tests on over 100 crystals, our DFT code's and VASP's mean charges of an element differed by 0.01 e in the median, and by about 0.3 e at most, in perchlorates, where our DFT code's match a calculation with all the electrons."}, "notes": ["Sites are numbered by element in the order of the structure's list, and are given only where an element's atoms differ by 0.05 e or more.", "A Bader charge is not an oxidation state: in a salt it's usually smaller, and in an alloy it also counts how the atoms share the space.", "Our own script averages the atoms' charges, and gives any maximum of the density on a bond between two like atoms of a non-metal or metalloid to those atoms.", "Electrons between the atoms, as in an electride, count as an atom's unless the density has a maximum there.", "The values leave out spin–orbit coupling.", "The remaining notes are on the crystal's structure and ground state.", "A crystal with this formula and space group has been made, but this one began from another, predicted structure, and needn't have the same arrangement of atoms."], "caution": "The crystal's structure or ground state is in some doubt; see the notes after the results.", "structure": {"cell": {"a": 4.699, "c": 22.067}, "sites": [["Ba", "4e", 0, 0, 0.1213], ["Pd", "4c", 0, 0.5, 0], ["Pd", "4e", 0, 0, 0.3098], ["Sb", "4d", 0, 0.5, 0.25], ["Sb", "4e", 0, 0, 0.4326]], "relaxed_in": "r²SCAN+rVV10", "starting_structure": "a calculated one from the Alexandria database"}, "values": {"mean_charges_e": {"Ba": 1.3, "Pd": -0.57, "Sb": -0.08}, "charges_of_unlike_sites_e": {"Pd1": -0.46, "Pd2": -0.69, "Sb1": 0.05, "Sb2": -0.21}, "mean_basin_volumes_Å3": {"Ba": 25.9, "Pd": 22.4, "Sb": 25.6}}, "ground_state": {"method": "r²SCAN+rVV10", "program": "our DFT code", "energy_above_hull_meV_per_atom": 20, "magnetic_order": "none"}, "notes_on_the_results": {"notes": ["The remaining notes are on the crystal's structure and ground state.", "The crystal lies 20 meV per atom above another structure of this formula, one from the Materials Project in space group P4/nmm."]}, "run_times": {"this_property": ["Our DFT code, r²SCAN+rVV10 single point with Bader charges (10 atoms, 512 k-points): 22 s on 16 vCPUs (Intel Xeon)."]}}